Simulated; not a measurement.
{"formula": "C9H8MnO8", "space_group": "P-1", "property": "Bader charges", "method": {"name": "r²SCAN+rVV10, with Bader's analysis of the density", "program": "our DFT code", "known_error": "In our tests on over 100 crystals, our DFT code's and VASP's mean charges of an element differed by 0.01 e in the median, and by about 0.3 e at most, in perchlorates, where our DFT code's match a calculation with all the electrons."}, "notes": ["Sites are numbered by element in the order of the structure's list, and are given only where an element's atoms differ by 0.05 e or more.", "A Bader charge is not an oxidation state: in a salt it's usually smaller, and in an alloy it also counts how the atoms share the space.", "Our own script averages the atoms' charges, and gives any maximum of the density on a bond between two like atoms of a non-metal or metalloid to those atoms.", "The remaining notes are on the crystal's structure and ground state.", "Without a U, the gap in r²SCAN+rVV10 of a compound with moments on an open d shell can be several times too narrow.", "r²SCAN+rVV10 can choose the wrong magnetic order, or give one to a crystal that really has none."], "values": {"mean_charges_e": {"Mn": 1.62, "H": 0.44, "C": 0.56, "O": -1.28}, "charges_of_unlike_sites_e": {"H1": 0.1, "H2": 0.08, "H3": 0.64, "H4": 0.66, "H5": 0.1, "H6": 0.65, "H7": 0.65, "H8": 0.65, "C1": 1.74, "C2": 1.77, "C3": 0.0, "C4": -0.05, "C5": -0.01, "C6": -0.01, "C7": -0.01, "C8": -0.02, "C9": 1.65, "O1": -1.3, "O2": -1.28, "O3": -1.28, "O4": -1.27, "O5": -1.24, "O6": -1.28, "O7": -1.28, "O8": -1.3}, "mean_basin_volumes_Å3": {"Mn": 10.2, "H": 3.2, "C": 8.1, "O": 15.8}}, "structure": {"cell": {"a": 6.254, "b": 7.275, "c": 10.69, "alpha": 91.67, "beta": 99.17, "gamma": 100.49}, "sites": [["Mn", "2i", 0.2344, 0.377, 0.4189], ["H", "2i", 0.1861, 0.5522, 0.9008], ["H", "2i", 0.2577, 0.8928, 0.9556], ["H", "2i", 0.2553, 0.9584, 0.3203], ["H", "2i", 0.3288, 0.7382, 0.2031], ["H", "2i", 0.3488, 0.1201, 0.1419], ["H", "2i", 0.3366, 0.7137, 0.5768], ["H", "2i", 0.3995, 0.7508, 0.442], ["H", "2i", 0.5103, 0.969, 0.3186], ["C", "2i", 0.106, 0.3569, 0.6796], ["C", "2i", 0.1185, 0.9488, 0.7149], ["C", "2i", 0.1585, 0.2837, 0.8079], ["C", "2i", 0.1774, 0.0964, 0.8227], ["C", "2i", 0.2018, 0.408, 0.9139], ["C", "2i", 0.2442, 0.0379, 0.9435], ["C", "2i", 0.2706, 0.3498, 0.0342], ["C", "2i", 0.2928, 0.1638, 0.0484], ["C", "2i", 0.3242, 0.4831, 0.1464], ["O", "2i", 0.0193, 0.5, 0.6722], ["O", "2i", 0.0857, 0.1083, 0.3252], ["O", "2i", 0.1583, 0.2714, 0.5881], ["O", "2i", 0.2704, 0.8821, 0.679], ["O", "2i", 0.2987, 0.6537, 0.122], ["O", "2i", 0.3688, 0.8791, 0.3199], ["O", "2i", 0.3896, 0.4369, 0.2542], ["O", "2i", 0.4105, 0.6634, 0.5122]], "relaxed_in": "r²SCAN+rVV10", "starting_structure": "a measured one from the Crystallography Open Database"}, "ground_state": {"method": "r²SCAN+rVV10", "program": "our DFT code", "energy_above_hull_meV_per_atom": 119, "magnetic_order": "antiferromagnetic"}, "run_times": {"this_property": ["Our DFT code, r²SCAN+rVV10 single point with Bader charges (52 atoms, 90 k-points, spin-polarised): 2.8 min on 16 vCPUs (AMD EPYC)."]}}